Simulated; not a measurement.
{"material": "AlAs₀.₆₂₅Sb₀.₃₇₅/CdS₀.₁₂₅Se₀.₈₇₅ on GaAs₀.₃₁₂₅Sb₀.₆₈₇₅(110)", "family": "junctions between semiconductors of different families", "design": {"substrate": "GaAs0.3125Sb0.6875", "face": "110", "first": "AlAs0.625Sb0.375", "second": "CdS0.125Se0.875"}, "junction": "AlAs₀.₆₂₅Sb₀.₃₇₅/CdS₀.₁₂₅Se₀.₈₇₅ on GaAs₀.₃₁₂₅Sb₀.₆₈₇₅(110)", "substrate": "GaAs0.3125Sb0.6875", "face": "110", "method": "VASP. Each layer is strained to the substrate's lattice and relaxed in r²SCAN+rVV10. Its band edges are HSE06's, plus the shift that spin–orbit coupling gives the valence edge in r²SCAN. A superlattice of the two, relaxed in r²SCAN, lines them up. An alloy's conduction edge is the centre of its lowest unfolded valley. Its valence edge comes from the centre of its cell's three top levels, split again by the standard three-band formula, with its parents' calculated splitting under this strain and the cell's own strength of spin–orbit coupling.", "check_against_measurements": {"summary": "Against 14 measured junctions between families, the barrier for holes missed by 0.38 eV on average and by up to 0.75. Ten have germanium or its tin alloy as one side, six of them from one laboratory, and all ten steps came out too large in size. Only two join a III–V to a II–VI, and both came out about 0.2 eV too small. The other two, with silicon and copper chloride, came out 0.6 eV too small, and silicon-rich layers were left out of these rules after that was seen. Ten were measured on (001), where the offset depends on the interface's make-up, and all were calculated on (110). Barriers for electrons missed by 0.34 on average, their changes were no better than predicting none, and the gaps weren't scored.", "properties": {"barrier for holes": {"bar": "missed, with values 0.38 eV off on average against a bar of 0.34, though its error in a change is 0.17 where predicting no change has 0.49", "least_change_taken_as_resolved": "0.65 eV"}}, "failed": {"barrier for electrons": "an error in a change of 0.34 eV, against a bar of 0.17 and 0.33 for predicting no change"}}, "limits": "The atoms are at rest and the interfaces abrupt. Each layer is taken as coherent and uniform, whether or not it could be grown so. This method's gaps are mostly too small, by up to about 0.3 eV in cubic III–V compounds, 0.5 in cubic II–VI ones and 0.9 in ZnO, so it can close a narrow gap that is really open. Real interfaces between families mix and dope each other, which is left out. Against the centre of the top levels in cells of 256 atoms, in r²SCAN without spin–orbit coupling, an alloy's valence edge was mostly within 0.04 eV, but up to 0.12 too low in alloys of very unlike anions, whose highest, partly localised level lay up to 0.18 above it. The small cell also mixes the valleys, so the conduction edge can lie 0.3 eV above the cell's lowest level, and is then uncertain by about 0.1.", "definition": "A barrier is the step in energy that a carrier meets in passing from the first layer into the second, as the mean of the superlattice's two interfaces. For electrons it is the second layer's conduction edge less the first's, and for holes the first layer's valence edge less the second's.", "barriers_eV": {"HSE06": {"electrons": -1.033, "holes": 0.934}, "HSE06 with spin–orbit coupling": {"electrons": -1.033, "holes": 0.935}}, "alignment_as_calculated": "of type II, with electrons in the second layer and holes in the first, whose edges lie 0.48 eV apart (within the method's error of touching)", "first_layer": {"material": "AlAs0.625Sb0.375", "cell": "one special quasirandom structure of 32 atoms", "unstrained_a_by_Vegards_law_A": 5.853, "mean_strain_in_plane_percent": 1.93, "strain_along_growth_axis_percent": -1.1, "mean_tensile_stress_in_plane_GPa": 2.7, "mean_bond_lengths_A": {"Al–As": 2.504, "Al–Sb": 2.654}, "band_gap_eV": {"HSE06": 1.607, "HSE06 with spin–orbit coupling": 1.515}, "HSE06_valleys_above_conduction_edge_eV": {"X": [0.02, 0.02, 0.0], "Δ": [0.11, 0.11, 0.08], "Γ": [0.22], "L": [0.26, 0.26, 0.49, 0.49]}, "splitting_of_top_two_valence_bands_from_its_parents_under_this_strain_eV": 0.171, "small_cells_own_highest_level_above_the_valence_edge_eV": 0.117, "structure_before_relaxing": {"cell_A": [[8.437, 0.0, 0.0], [0.0, 11.932, 0.0], [0.0, 0.0, 8.183]], "symbols": ["Al", "As", "Al", "As", "Al", "As", "Al", "As", "Al", "As", "Al", "As", "Al", "As", "Al", "Sb", "Al", "As", "Al", "As", "Al", "As", "Al", "Sb", "Al", "Sb", "Al", "Sb", "Al", "Sb", "Al", "Sb"], "positions_A": [[0.0, 0.0, 1.023], [0.0, 1.492, 3.069], [2.109, 2.983, 3.069], [2.109, 4.474, 1.023], [0.0, 0.0, 5.114], [0.0, 1.492, 7.16], [2.109, 2.983, 7.16], [2.109, 4.474, 5.114], [0.0, 5.966, 1.023], [0.0, 7.458, 3.069], [2.109, 8.949, 3.069], [2.109, 10.44, 1.023], [0.0, 5.966, 5.114], [0.0, 7.458, 7.16], [2.109, 8.949, 7.16], [2.109, 10.44, 5.114], [4.219, 0.0, 1.023], [4.219, 1.492, 3.069], [6.328, 2.983, 3.069], [6.328, 4.474, 1.023], [4.219, 0.0, 5.114], [4.219, 1.492, 7.16], [6.328, 2.983, 7.16], [6.328, 4.474, 5.114], [4.219, 5.966, 1.023], [4.219, 7.458, 3.069], [6.328, 8.949, 3.069], [6.328, 10.44, 1.023], [4.219, 5.966, 5.114], [4.219, 7.458, 7.16], [6.328, 8.949, 7.16], [6.328, 10.44, 5.114]]}, "structure_after_relaxing": {"cell_A": [[8.437, 0.0, 0.0], [0.0, 11.932, 0.0], [0.0, 0.0, 8.186]], "symbols": ["Al", "As", "Al", "As", "Al", "As", "Al", "As", "Al", "As", "Al", "As", "Al", "As", "Al", "Sb", "Al", "As", "Al", "As", "Al", "As", "Al", "Sb", "Al", "Sb", "Al", "Sb", "Al", "Sb", "Al", "Sb"], "positions_A": [[0.103, 0.097, 1.023], [0.03, 1.564, 3.031], [2.089, 2.995, 3.059], [2.078, 4.428, 1.023], [0.005, 0.211, 5.116], [0.03, 1.564, 7.202], [2.089, 2.995, 7.174], [2.059, 4.417, 5.116], [0.015, 5.901, 1.023], [0.049, 7.405, 3.035], [2.009, 8.967, 2.954], [2.07, 10.515, 1.023], [0.113, 6.004, 5.116], [0.049, 7.405, 7.198], [2.009, 8.967, 7.279], [2.078, 10.508, 5.116], [4.104, 0.058, 1.023], [4.183, 1.562, 3.033], [6.341, 2.897, 2.96], [6.368, 4.428, 1.023], [4.213, 0.166, 5.116], [4.183, 1.562, 7.2], [6.341, 2.897, 7.273], [6.357, 4.44, 5.116], [4.22, 5.726, 1.023], [4.186, 7.42, 3.034], [6.443, 8.843, 3.067], [6.354, 10.505, 1.023], [4.086, 5.829, 5.116], [4.186, 7.42, 7.199], [6.443, 8.843, 7.166], [6.361, 10.508, 5.116]]}}, "second_layer": {"material": "CdS0.125Se0.875", "cell": "one special quasirandom structure of 32 atoms", "unstrained_a_by_Vegards_law_A": 6.084, "mean_strain_in_plane_percent": -1.94, "strain_along_growth_axis_percent": 2.12, "mean_tensile_stress_in_plane_GPa": -1.4, "mean_bond_lengths_A": {"Cd–S": 2.543, "Cd–Se": 2.632}, "band_gap_eV": {"HSE06": 1.508, "HSE06 with spin–orbit coupling": 1.417}, "HSE06_valleys_above_conduction_edge_eV": {"Γ": [0.0], "L": [2.0, 2.0, 1.72, 1.72], "X": [2.42, 2.42, 2.22], "Δ": [2.52, 2.52, 2.33]}, "splitting_of_top_two_valence_bands_from_its_parents_under_this_strain_eV": 0.095, "small_cells_own_highest_level_above_the_valence_edge_eV": 0.001, "structure_before_relaxing": {"cell_A": [[8.437, 0.0, 0.0], [0.0, 11.932, 0.0], [0.0, 0.0, 8.706]], "symbols": ["Cd", "S", "Cd", "Se", "Cd", "Se", "Cd", "S", "Cd", "Se", "Cd", "Se", "Cd", "Se", "Cd", "Se", "Cd", "Se", "Cd", "Se", "Cd", "Se", "Cd", "Se", "Cd", "Se", "Cd", "Se", "Cd", "Se", "Cd", "Se"], "positions_A": [[0.0, 0.0, 1.088], [0.0, 1.492, 3.265], [2.109, 2.983, 3.265], [2.109, 4.474, 1.088], [0.0, 0.0, 5.441], [0.0, 1.492, 7.618], [2.109, 2.983, 7.618], [2.109, 4.474, 5.441], [0.0, 5.966, 1.088], [0.0, 7.458, 3.265], [2.109, 8.949, 3.265], [2.109, 10.44, 1.088], [0.0, 5.966, 5.441], [0.0, 7.458, 7.618], [2.109, 8.949, 7.618], [2.109, 10.44, 5.441], [4.219, 0.0, 1.088], [4.219, 1.492, 3.265], [6.328, 2.983, 3.265], [6.328, 4.474, 1.088], [4.219, 0.0, 5.441], [4.219, 1.492, 7.618], [6.328, 2.983, 7.618], [6.328, 4.474, 5.441], [4.219, 5.966, 1.088], [4.219, 7.458, 3.265], [6.328, 8.949, 3.265], [6.328, 10.44, 1.088], [4.219, 5.966, 5.441], [4.219, 7.458, 7.618], [6.328, 8.949, 7.618], [6.328, 10.44, 5.441]]}, "structure_after_relaxing": {"cell_A": [[8.437, 0.0, 0.0], [0.0, 11.932, 0.0], [0.0, 0.0, 8.786]], "symbols": ["Cd", "S", "Cd", "Se", "Cd", "Se", "Cd", "S", "Cd", "Se", "Cd", "Se", "Cd", "Se", "Cd", "Se", "Cd", "Se", "Cd", "Se", "Cd", "Se", "Cd", "Se", "Cd", "Se", "Cd", "Se", "Cd", "Se", "Cd", "Se"], "positions_A": [[0.006, 0.105, 1.165], [0.017, 1.489, 3.304], [2.053, 3.014, 3.359], [2.101, 4.41, 1.11], [-0.001, 0.088, 5.427], [0.016, 1.465, 7.681], [2.101, 3.066, 7.623], [2.1, 4.431, 5.478], [0.007, 5.991, 1.097], [0.008, 7.409, 3.308], [2.112, 8.977, 3.293], [2.093, 10.434, 1.106], [0.058, 5.937, 5.492], [0.007, 7.412, 7.674], [2.105, 8.993, 7.69], [2.093, 10.431, 5.483], [4.214, 0.047, 1.101], [4.204, 1.491, 3.303], [6.386, 2.957, 3.298], [6.335, 4.427, 1.112], [4.221, 0.03, 5.489], [4.202, 1.484, 7.68], [6.335, 3.009, 7.686], [6.335, 4.435, 5.478], [4.211, 5.975, 1.1], [4.211, 7.405, 3.308], [6.326, 8.963, 3.297], [6.345, 10.435, 1.107], [4.159, 5.921, 5.488], [4.211, 7.412, 7.674], [6.332, 8.979, 7.686], [6.345, 10.427, 5.484]]}}, "superlattice_before_relaxing": {"cell_A": [[8.437, 0.0, 0.0], [0.0, 11.932, 0.0], [0.0, 0.0, 33.946]], "symbols": ["Al", "As", "Al", "As", "Al", "As", "Al", "As", "Al", "As", "Al", "As", "Al", "As", "Al", "Sb", "Al", "As", "Al", "As", "Al", "As", "Al", "Sb", "Al", "Sb", "Al", "Sb", "Al", "Sb", "Al", "Sb", "Al", "As", "Al", "As", "Al", "As", "Al", "As", "Al", "As", "Al", "As", "Al", "As", "Al", "Sb", "Al", "As", "Al", "As", "Al", "As", "Al", "Sb", "Al", "Sb", "Al", "Sb", "Al", "Sb", "Al", "Sb", "Cd", "S", "Cd", "Se", "Cd", "Se", "Cd", "S", "Cd", "Se", "Cd", "Se", "Cd", "Se", "Cd", "Se", "Cd", "Se", "Cd", "Se", "Cd", "Se", "Cd", "Se", "Cd", "Se", "Cd", "Se", "Cd", "Se", "Cd", "Se", "Cd", "S", "Cd", "Se", "Cd", "Se", "Cd", "S", "Cd", "Se", "Cd", "Se", "Cd", "Se", "Cd", "Se", "Cd", "Se", "Cd", "Se", "Cd", "Se", "Cd", "Se", "Cd", "Se", "Cd", "Se", "Cd", "Se", "Cd", "Se"], "positions_A": [[0.103, 0.097, 1.023], [0.03, 1.564, 3.031], [2.089, 2.995, 3.059], [2.078, 4.428, 1.023], [0.005, 0.211, 5.116], [0.03, 1.564, 7.202], [2.089, 2.995, 7.174], [2.059, 4.417, 5.116], [0.015, 5.901, 1.023], [0.049, 7.405, 3.035], [2.009, 8.967, 2.954], [2.07, 10.515, 1.023], [0.113, 6.004, 5.116], [0.049, 7.405, 7.198], [2.009, 8.967, 7.279], [2.078, 10.508, 5.116], [4.104, 0.058, 1.023], [4.183, 1.562, 3.033], [6.341, 2.897, 2.96], [6.368, 4.428, 1.023], [4.213, 0.166, 5.116], [4.183, 1.562, 7.2], [6.341, 2.897, 7.273], [6.357, 4.44, 5.116], [4.22, 5.726, 1.023], [4.186, 7.42, 3.034], [6.443, 8.843, 3.067], [6.354, 10.505, 1.023], [4.086, 5.829, 5.116], [4.186, 7.42, 7.199], [6.443, 8.843, 7.166], [6.361, 10.508, 5.116], [0.103, 0.097, 9.21], [0.03, 1.564, 11.218], [2.089, 2.995, 11.246], [2.078, 4.428, 9.21], [0.005, 0.211, 13.303], [0.03, 1.564, 15.388], [2.089, 2.995, 15.36], [2.059, 4.417, 13.303], [0.015, 5.901, 9.21], [0.049, 7.405, 11.221], [2.009, 8.967, 11.14], [2.07, 10.515, 9.21], [0.113, 6.004, 13.303], [0.049, 7.405, 15.384], [2.009, 8.967, 15.466], [2.078, 10.508, 13.303], [4.104, 0.058, 9.21], [4.183, 1.562, 11.219], [6.341, 2.897, 11.146], [6.368, 4.428, 9.21], [4.213, 0.166, 13.303], [4.183, 1.562, 15.386], [6.341, 2.897, 15.459], [6.357, 4.44, 13.303], [4.22, 5.726, 9.21], [4.186, 7.42, 11.22], [6.443, 8.843, 11.253], [6.354, 10.505, 9.21], [4.086, 5.829, 13.303], [4.186, 7.42, 15.386], [6.443, 8.843, 15.353], [6.361, 10.508, 13.303], [0.006, 0.105, 17.538], [0.017, 1.489, 19.677], [2.053, 3.014, 19.731], [2.101, 4.41, 17.483], [8.436, 0.088, 21.799], [0.016, 1.465, 24.054], [2.101, 3.066, 23.996], [2.1, 4.431, 21.851], [0.007, 5.991, 17.469], [0.008, 7.409, 19.681], [2.112, 8.977, 19.666], [2.093, 10.434, 17.479], [0.058, 5.937, 21.865], [0.007, 7.412, 24.047], [2.105, 8.993, 24.062], [2.093, 10.431, 21.856], [4.214, 0.047, 17.474], [4.204, 1.491, 19.676], [6.386, 2.957, 19.671], [6.335, 4.427, 17.485], [4.221, 0.03, 21.862], [4.202, 1.484, 24.053], [6.335, 3.009, 24.059], [6.335, 4.435, 21.851], [4.211, 5.975, 17.473], [4.211, 7.405, 19.681], [6.326, 8.963, 19.67], [6.345, 10.435, 17.479], [4.159, 5.921, 21.861], [4.211, 7.412, 24.047], [6.332, 8.979, 24.058], [6.345, 10.427, 21.856], [0.006, 0.105, 26.324], [0.017, 1.489, 28.463], [2.053, 3.014, 28.518], [2.101, 4.41, 26.269], [8.436, 0.088, 30.586], [0.016, 1.465, 32.84], [2.101, 3.066, 32.782], [2.1, 4.431, 30.637], [0.007, 5.991, 26.256], [0.008, 7.409, 28.467], [2.112, 8.977, 28.452], [2.093, 10.434, 26.265], [0.058, 5.937, 30.652], [0.007, 7.412, 32.833], [2.105, 8.993, 32.849], [2.093, 10.431, 30.643], [4.214, 0.047, 26.26], [4.204, 1.491, 28.463], [6.386, 2.957, 28.458], [6.335, 4.427, 26.272], [4.221, 0.03, 30.649], [4.202, 1.484, 32.839], [6.335, 3.009, 32.845], [6.335, 4.435, 30.637], [4.211, 5.975, 26.259], [4.211, 7.405, 28.467], [6.326, 8.963, 28.457], [6.345, 10.435, 26.266], [4.159, 5.921, 30.647], [4.211, 7.412, 32.833], [6.332, 8.979, 32.845], [6.345, 10.427, 30.643]]}, "superlattice_after_relaxing": {"cell_A": [[8.437, 0.0, 0.0], [0.0, 11.932, 0.0], [0.0, 0.0, 33.946]], "symbols": ["Al", "As", "Al", "As", "Al", "As", "Al", "As", "Al", "As", "Al", "As", "Al", "As", "Al", "Sb", "Al", "As", "Al", "As", "Al", "As", "Al", "Sb", "Al", "Sb", "Al", "Sb", "Al", "Sb", "Al", "Sb", "Al", "As", "Al", "As", "Al", "As", "Al", "As", "Al", "As", "Al", "As", "Al", "As", "Al", "Sb", "Al", "As", "Al", "As", "Al", "As", "Al", "Sb", "Al", "Sb", "Al", "Sb", "Al", "Sb", "Al", "Sb", "Cd", "S", "Cd", "Se", "Cd", "Se", "Cd", "S", "Cd", "Se", "Cd", "Se", "Cd", "Se", "Cd", "Se", "Cd", "Se", "Cd", "Se", "Cd", "Se", "Cd", "Se", "Cd", "Se", "Cd", "Se", "Cd", "Se", "Cd", "Se", "Cd", "S", "Cd", "Se", "Cd", "Se", "Cd", "S", "Cd", "Se", "Cd", "Se", "Cd", "Se", "Cd", "Se", "Cd", "Se", "Cd", "Se", "Cd", "Se", "Cd", "Se", "Cd", "Se", "Cd", "Se", "Cd", "Se", "Cd", "Se"], "positions_A": [[0.094, 0.171, 1.049], [0.025, 1.742, 2.983], [2.098, 3.167, 3.071], [2.099, 4.641, 1.101], [0.003, 0.396, 5.086], [0.029, 1.741, 7.179], [2.092, 3.168, 7.18], [2.059, 4.587, 5.126], [0.008, 5.995, 1.104], [0.049, 7.583, 3.04], [2.005, 9.14, 2.976], [2.086, 10.67, 1.062], [0.113, 6.172, 5.112], [0.049, 7.583, 7.184], [2.01, 9.142, 7.282], [2.074, 10.69, 5.128], [4.112, 0.144, 1.123], [4.187, 1.737, 3.039], [6.331, 3.081, 2.954], [6.343, 4.644, 1.063], [4.216, 0.337, 5.114], [4.186, 1.736, 7.185], [6.341, 3.075, 7.272], [6.358, 4.611, 5.117], [4.216, 5.93, 0.944], [4.189, 7.615, 2.964], [6.451, 9.016, 3.066], [6.338, 10.627, 1.0], [4.086, 6.0, 5.055], [4.188, 7.592, 7.156], [6.445, 9.022, 7.175], [6.365, 10.685, 5.118], [0.101, 0.27, 9.185], [0.034, 1.744, 11.185], [2.092, 3.181, 11.244], [2.079, 4.611, 9.208], [0.005, 0.369, 13.248], [0.014, 1.717, 15.298], [2.093, 3.068, 15.292], [2.059, 4.607, 13.318], [0.013, 6.077, 9.185], [0.051, 7.582, 11.183], [2.012, 9.14, 11.149], [2.072, 10.69, 9.214], [0.107, 6.192, 13.255], [0.024, 7.633, 15.267], [2.019, 9.057, 15.426], [2.087, 10.683, 13.316], [4.106, 0.233, 9.183], [4.184, 1.747, 11.168], [6.344, 3.079, 11.147], [6.368, 4.607, 9.207], [4.218, 0.335, 13.216], [4.203, 1.731, 15.243], [6.339, 3.0, 15.384], [6.359, 4.635, 13.305], [4.222, 5.91, 9.189], [4.185, 7.587, 11.221], [6.443, 9.008, 11.297], [6.352, 10.672, 9.239], [4.091, 6.018, 13.331], [4.211, 7.593, 15.428], [6.435, 9.037, 15.433], [6.356, 10.683, 13.358], [0.011, 0.131, 17.366], [0.022, 1.285, 19.674], [2.059, 2.798, 19.706], [2.07, 4.241, 17.425], [8.44, -0.108, 21.802], [0.016, 1.268, 24.062], [2.096, 2.875, 23.981], [2.097, 4.231, 21.822], [0.007, 5.958, 17.261], [0.008, 7.187, 19.625], [2.104, 8.774, 19.639], [2.071, 10.345, 17.476], [0.054, 5.751, 21.847], [0.009, 7.206, 24.053], [2.098, 8.81, 24.063], [2.095, 10.229, 21.838], [4.211, 0.033, 17.226], [4.202, 1.263, 19.614], [6.383, 2.731, 19.674], [6.374, 4.238, 17.466], [4.217, -0.153, 21.843], [4.198, 1.286, 24.054], [6.336, 2.816, 24.059], [6.333, 4.235, 21.839], [4.22, 5.822, 17.501], [4.21, 7.208, 19.753], [6.333, 8.759, 19.65], [6.369, 10.335, 17.483], [4.156, 5.725, 21.925], [4.209, 7.227, 24.091], [6.339, 8.789, 24.039], [6.344, 10.235, 21.832], [0.009, -0.076, 26.349], [0.015, 1.285, 28.506], [2.052, 2.812, 28.529], [2.096, 4.205, 26.274], [8.441, -0.109, 30.644], [0.04, 1.384, 32.879], [2.093, 3.097, 32.952], [2.091, 4.23, 30.649], [0.01, 5.806, 26.293], [0.006, 7.218, 28.524], [2.108, 8.8, 28.476], [2.092, 10.244, 26.279], [0.055, 5.743, 30.722], [0.039, 7.241, 32.952], [2.112, 8.97, 33.031], [2.098, 10.23, 30.691], [4.208, -0.126, 26.293], [4.203, 1.282, 28.533], [6.385, 2.759, 28.47], [6.338, 4.229, 26.282], [4.216, -0.146, 30.764], [4.177, 1.391, 32.965], [6.342, 2.989, 33.011], [6.34, 4.225, 30.662], [4.206, 5.774, 26.292], [4.213, 7.225, 28.486], [6.329, 8.788, 28.418], [6.343, 10.26, 26.238], [4.158, 5.698, 30.629], [4.173, 7.216, 32.827], [6.319, 8.844, 32.864], [6.339, 10.241, 30.61]]}, "run_times": ["r²SCAN+rVV10 relaxation of a strained layer in VASP, 2 runs (32 atoms): 1,924 to 2,434 s each on 16 vCPUs (AMD EPYC).", "r²SCAN and HSE06 levels of a strained layer in VASP, 2 runs (32 atoms): 616 to 1,724 s each on 16 vCPUs (AMD EPYC).", "r²SCAN levels of a strained layer, without and with spin–orbit coupling, in VASP, 2 runs (32 atoms): 887 to 1,085 s each on 16 vCPUs (AMD EPYC).", "r²SCAN relaxation of the superlattice in VASP (128 atoms): 2,671 s on 60 vCPUs (AMD EPYC)."]}